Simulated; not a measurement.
{"formula": "Mg4P6N12S", "space_group": "I-43m", "property": "point defect", "of": {"defect": "Mg vacancy"}, "method": {"name": "r²SCAN supercell at one k-point, searched from several starting structures in PBEsol, corrected for its size, and set against HSE06's band edges", "program": "VASP 6.6.1, with our DFT code for the band edges and the permittivity, and pydefect 0.10.1 for the correction", "known_error": "This sort of defect wasn't checked systematically, but donors' levels deeper than 0.1 eV were 0.4 eV from measured ones on average, and anion vacancies' 0.6 eV, and localised holes were up to 0.8 eV too deep; formation energies were 0.5 eV off for Schottky and Frenkel pairs, nearly all in halides, and a like calculation of neutral oxygen vacancies was 0.8 eV off."}, "notes": ["At a charge of 0 or above, the vacancy's holes can bond the anions around it in many ways. So further starting structures brought those anions together, or moved one towards the empty site. The most promising new structures, if any, were also relaxed in r²SCAN, and count where it finds them clearly lower. A still lower one isn't ruled out.", "The remaining notes are on the crystal's structure and ground state.", "The gap in r²SCAN is typically 20 to 30% too narrow, by our tests."], "caution": "Some of these results are doubtful; see the notes after them.", "structure": {"cell": {"a": 8.285}, "sites": [["Mg", "8c", 0.1713, 0.1713, 0.1713], ["P", "12d", 0.25, 0.5, 0], ["N", "24g", 0.1428, 0.1428, 0.4173], ["S", "2a", 0, 0, 0]], "relaxed_in": "r²SCAN", "starting_structure": "a measured one from the Crystallography Open Database"}, "values": {"host_band_gap_eV": 6.35, "stable_charges": null, "transition_levels": [{"charges": "0/-1", "above_valence_band_eV": null, "below_conduction_band_eV": null}, {"charges": "-1/-2", "above_valence_band_eV": 2.56, "below_conduction_band_eV": 3.79, "kind": "hole localised at the defect"}], "formation_energy_with_fermi_level_at_valence_band_top_eV": {"+4": 2.25, "+3": 2.38, "+2": 3.1, "0": null, "-1": 6.1, "-2": 8.66}, "formation_energy_with_fermi_level_in_mid_gap_eV": 2.31, "growth_for_these_energies": {"favours_the_defect": "most", "chemical_potentials_from_elements_at_0_K_eV": {"Mg": -2.59}, "in_equilibrium_with": ["N₂ gas at 1000 K and 1 bar", "elemental P", "solid MgS from the Materials Project"]}, "opposite_growth": {"chemical_potentials_from_elements_at_0_K_eV": {"Mg": -1.43}, "in_equilibrium_with": ["solid MgS from the Materials Project", "solid MgP₄ from the Materials Project", "solid Mg₂PN₃ from the Materials Project"], "adds_to_formation_energy_eV": 1.16}, "unpaired_electrons": {"-1": 1, "-2": 0}, "capture_of_a_carrier": {"charge_before": -1, "captures": "electron", "zero_phonon_line_eV": 3.79, "relaxation_energy_eV": 0.75, "mean_phonon_energy_meV": 55, "huang_rhys_factor": 13.5, "classical_barrier_to_nonradiative_capture_eV": 3.1, "emission_peak_if_radiative_eV": 3.04, "emission_width_at_300_K_eV": 0.54}}, "ground_state": {"method": "r²SCAN", "program": "our DFT code", "energy_above_hull_meV_per_atom": 0, "magnetic_order": "none"}, "notes_on_the_results": {"notes": ["Charges from +4 to −2 were calculated, in a supercell of 92 atoms whose images lie 11.7 Å apart. There, at one mean-value k-point, away from Γ, VASP relaxed 42 defect structures with PBEsol, and then, with r²SCAN, the best at each charge that the defect held. A relaxation stops, often at its first step in the second functional, once it is predicted to gain under 4 meV more in the first or 8 meV in the second, and that gain is counted. One that runs out of steps may have up to 50 meV left. The size correction (after Kumagai and Oba) uses a static permittivity of 7.4.", "Aligned by the mean electrostatic potential, HSE06's valence-band top lies 0.66 eV below r²SCAN's, and its conduction-band bottom 0.17 eV above r²SCAN's, whose gap is 5.52 eV with the supercell's settings. Unless it is said below, a deep level stays put while those edges move, so its depth changes by that edge's shift.", "The level (0/−1) isn't given: a further hole may well be held like the one before it, but this method can't show how deeply. At the level (−1/−2) the hole is localised on a single S (one with 3 Mg neighbours). Its energy is taken from the orbital that it empties, in the distorted cell with that orbital filled, since r²SCAN would spread it out, and moves with the valence-band top from r²SCAN to HSE06.", "At a charge of −2, its 3 nearest N (at first 2.07 Å away) move about 0.05 Å outwards, and its nearest S (at first 2.46 Å away) moves about 0.1 Å outwards. At a charge of +2, one S atom nearby moves 2.4 Å, into the empty site, and then has 2 N at 1.75 Å. At a charge of +3, with one unpaired electron and 78% of the atoms' spin on one S and one N, one S atom nearby moves 2.6 Å, into the empty site, and then has 2 N at 1.72 Å. At a charge of +4, one S atom nearby moves 2.8 Å, into the empty site, and then has 3 N at 1.76 Å. At a charge of −1 the defect has the localised hole. 91% of its orbital is on one S. The S's 3 bonds to Mg, of 2.36 Å, lengthen by 0.14 Å.", "At a charge of −1 the defect can capture an electron from the conduction-band bottom, which frees 3.79 eV. The atoms then move, by 1.9 amu^½ Å in mass-weighted distance, and give 0.75 eV to phonons, so the emission peaks at 3.04 eV. Of that relaxation, 0.26 eV is the correction for the cell's size, mostly for the ions' polarisation beyond it. The motion and its forces are only those within the cell. By the forces that set off that motion, the phonons' mean energy is 55 meV, and so the Huang–Rhys factor is 13. That makes the band 0.48 eV wide at half its height in the cold, and 0.54 eV at 300 K. The two states' parabolas cross 3.1 eV up, which is the classical barrier to capture without light. Any error in HSE06's gap passes into these energies. Stiff modes rule the phonons' mean energy, so the Huang–Rhys factor is a lower bound. In our tests in GaN, this method's emission peaks were 0.15 to 0.9 eV too low.", "These further numbers aren't settled. A state at a charge of 0 isn't counted, since this method can't put a further, loosely held hole on the same footing as the trapped first one. If it is counted, then by r²SCAN's own states, at +4, +3, +2, +1, 0, −1 and −2, without the trapped one, (+2/0) lies 1.16 eV above the valence-band top, and (0/−1) lies 1.34 eV above the valence-band top.", "By this method a hole also traps itself in the perfect crystal, by 0.41 eV, so no more than the rest of its depth binds it to the defect. Whether a charge more positive than 0 is stable isn't known, since that turns on an energy that this method can't give.", "These numbers aren't settled, and are only for information. The charges that came out stable are +4, +3, +2, −1 and −2. With the Fermi level at the valence-band top, the formation energy came out at 5.62 eV at a charge of +1 and 5.85 eV or less at 0. A bound isn't a run's energy, but that of the next charge with a weakly bound carrier added. Counted from the valence-band top, the runs put the level (+4/+3) at 0.13 eV, the level (+3/+2) at 0.72 eV and the level (+2/−1) at 1.00 eV.", "N₂ is taken as no richer than at 1000 K and 1 bar, and all else is at 0 K. With the Fermi level less than 2.02 eV below the conduction-band bottom its energy is below zero, so it would form until it had pushed the Fermi level back.", "The size correction reaches 3.4 eV, so the energy at a charge of +4 and +3 is less sure. At a charge of +4 it has in effect become S on Mg's site beside a vacancy of S. No barrier to that change was calculated, so a plain vacancy may persist, with other levels. Only the nearest neighbours are listed, so longer bonds may be left out. HSE06 often makes so wide a gap too narrow, by a few tenths of an eV or, in the widest, by over 2 eV, so levels may lie further from one edge or both than is given, and one just inside the true gap may be missed. The edges' error also passes into the formation energies of charged states, and of those with a shallow or localised carrier."]}, "run_times": {"this_property": ["Our DFT code, r²SCAN single point (23 atoms, 32 k-points): 11 s on 4 vCPUs (AMD EPYC).", "Our DFT code, HSE06 single point with band energies (23 atoms, 3×3×3 k-mesh, bands at 2 k-points): 33 s on 16 vCPUs (AMD EPYC).", "Our DFT code, r²SCAN single point with band energies (23 atoms, 4×4×4 k-mesh, bands at 4 k-points): 13 s on 4 vCPUs (AMD EPYC).", "Our DFT code, r²SCAN DFPT Γ-point phonons, permittivity and Born charges with their ground state (23 atoms, 32 k-points, further k-points of its own for the field's response): 92 s on 16 vCPUs (Intel Xeon).", "pydefect, finite-size charge corrections, 51 runs: 2 to 4 s each on 4 vCPUs, summing to 2.1 min.", "Its runs, timed or not, include those on the perfect crystal, and any on an element, but not those behind its hull of competing phases."]}}